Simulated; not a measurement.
{"formula": "BaMoO4", "space_group": "C2/m", "property": "surface energy and band edges", "of": {"face": "(0 1 0)", "termination": "half a plane of O, with Ba at 0.84 Å, Mo (out of MoO2) at 0.96 Å, 2 O (out of MoO2) at 1.91 Å, half a plane of O at 3.00 Å and Ba2Mo2O4 at 4.43 Å beneath it as cut"}, "method": {"name": "r²SCAN on a slab, with HSE06 for the band edges that are marked so", "program": "dft", "known_error": "In our tests on ten faces, ionisation energies were on average 0.4 eV off in HSE06 and 0.8 in r²SCAN, and up to 1.1 and 1.7 too low (MgO), and seven faces' affinities 0.3 and 0.4 eV off on average, and up to 0.9 and 1.2; the surface energy is untested."}, "notes": ["The cut isn't flat, but goes round some atoms.", "The slab is bare and stoichiometric. A learned potential (PET-OMat) chose its cut and starting positions, from which r²SCAN relaxed it, with its middle held. A reconstruction may have been missed.", "The remaining notes are on the crystal's structure and ground state.", "In a wide-gap oxide of Ti, V, Nb, Ta, Mo or W, the gap in r²SCAN is typically 0 to 15% below the measured edge of absorption, by our tests."], "caution": "Some of these results are doubtful; see the notes after them.", "values": {"surface_energy_J_per_m2": 0.33, "ionisation_energy_eV": 7.26, "electron_affinity_eV": 2.97, "ionisation_energy_hse06_eV": 8.02, "electron_affinity_hse06_eV": 2.63, "gap_at_face_eV": 4.29, "tensile_surface_stress_averaged_over_directions_N_per_m": 0.5, "outer_atoms_move_out_from_slab_middle_A": {"O": -0.05}}, "structure": {"cell": {"a": 10.31, "b": 11.833, "c": 7.429, "beta": 83.18}, "sites": [["Ba", "4g", 0, 0.1971, 0], ["Ba", "4i", 0.3182, 0, 0.3434], ["Mo", "4h", 0, 0.207, 0.5], ["Mo", "4i", 0.2991, 0, 0.8743], ["O", "4i", 0.1309, 0, -0.1541], ["O", "4i", 0.4007, 0, 0.6667], ["O", "8j", 0.1023, 0.1259, 0.3418], ["O", "8j", 0.0912, 0.2875, 0.6417], ["O", "8j", 0.1686, 0.3797, -0.0029]], "relaxed_in": "r²SCAN", "starting_structure": "a guess, made by putting other elements into another crystal's structure, and relaxing or resizing it with learned potentials", "slab": {"atoms": 72, "thickness_A": 17.7, "surface_cell": {"a": 7.43, "b": 10.31, "gamma": 96.8}}}, "ground_state": {"method": "r²SCAN", "program": "dft", "energy_above_hull_meV_per_atom": 65, "magnetic_order": "none"}, "notes_on_the_results": {"notes": ["Relaxed in a learned potential, the crystal itself gains a little by distorting, which may have lowered this surface energy by up to 0.03 J/m².", "The surface stress isn't converged with thickness: a thinner slab gives 0.8 N/m.", "The cut breaks 10.5 Ba–O (2.68 to 2.86 Å) bonds per nm², besides 5.3 Ba–O (3.54 Å) contacts, for the two new faces together.", "Another cut of this face gives 0.34 J/m².", "The remaining notes are on the crystal's structure and ground state.", "The crystal's relaxation moved far from the starting structure.", "The crystal lies 65 meV per atom above another structure of this formula, a measured one (COD 2300459) in space group I4_1/a."]}, "run_times": {"this_property": ["The learned potential PET-OMat, first guess at the structure, which DFT may not use (24 atoms): 14 s on 4 vCPUs (AMD EPYC).", "The learned potential PET-OMat, screening and relaxations of candidate slabs, 4 runs (at most 128 atoms): from 2.7 min (1 face) to 13 min (13 faces) on 16 vCPUs, summing to 29 min.", "r²SCAN relaxation in a fixed cell, 8 runs (cell with vacuum): from 22 s (48 atoms, 6 k-points, 5 steps) to 3.1 min (72 atoms, 9 k-points, 12 steps) on 16 vCPUs, summing to 8.8 min.", "r²SCAN single point, 11 runs (cell with vacuum): from 12 s (48 atoms, 6 k-points) to 2.1 min (120 atoms, 6 k-points) on 16 vCPUs, summing to 8.1 min.", "r²SCAN single point, 4 runs: from 22 s (24 atoms, 36 k-points) to 43 s (48 atoms, 4 k-points, cell with vacuum) on 4 vCPUs (Intel Xeon), summing to 2.2 min.", "r²SCAN single point with band energies, 4 runs (cell with vacuum): from 52 s (72 atoms, 9 k-points, bands at 13 k-points) to 4.5 min (120 atoms, 6 k-points, bands at 17 k-points) on 16 vCPUs, summing to 9.3 min.", "r²SCAN single point with band energies, 2 runs (24 atoms, bands at 1 k-point): 14 s (18 k-points) and 16 s (16 k-points) on 4 vCPUs (Intel Xeon).", "HSE06 single point, 4 runs: from 23 s (24 atoms, 18 k-points) to 2.1 min (48 atoms, 4 k-points, cell with vacuum) on 16 vCPUs, summing to 4.8 min.", "Together these used 16 vCPU-hours.", "These runs were for 4 cuts of its faces together."]}}